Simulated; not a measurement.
{"title": "Selective deposition: a molecule's loss from a full layer of iPrOH [isopropanol] on bare Cu(111), by H₂ [hydrogen]", "notation": "A star marks what is bound to the surface. Where an atom or a bond is called the face's, it may be the layer's.", "scope": "Only a few sorts of loss were searched, and “the by-product” is whatever leaves the layer. The co-reactant has to react within the layer. Any that splits elsewhere on the metal and diffuses in is left out. No other isomer of what leaves was searched.", "series": [{"series": "Selective deposition: a molecule's loss from a layer of iPrOH [isopropanol] on each surface, by H₂ [hydrogen]", "what_changes": "the surface"}, {"series": "Selective deposition: a molecule's loss from a layer of each inhibitor on bare Cu(111), by H₂ [hydrogen]", "what_changes": "the inhibitor"}, {"series": "Selective deposition: a molecule's loss from a layer of iPrOH [isopropanol] on bare Cu(111), by each co-reactant", "what_changes": "the co-reactant"}], "method": {"slab": "The slab was cut from the bulk crystal, with 4 atomic layers. The lowest 2 are held at the bulk's places. Its pattern was then repeated in a wider cell. It carries a layer of C₃H₇O from iPrOH, held by O–Cu bonds (iPrOH → C₃H₇O* + ½ H₂), with 5 in the cell, or 3.4 per nm². Learned potentials proposed that packing, and it's full by our own criterion. For each sort of loss up to three molecules were tried, from the half that the potential finds better held (or the nearest pairs, for a disulfide), and the easiest is given. A weaker one may go sooner, and the last ones later. For this record DFT relaxed all but the 54 held atoms of the slab's 163 (Cu₁₀₈C₁₅H₃₅O₅), in a periodic cell of 13.08 by 13.08 Å at 120° (1.48 nm²) that is 25 Å high.", "dft": "Plane-wave PAW DFT, with a cutoff of 540 eV (around which the plane waves fade out), a 2×2 mesh of k-points shifted from Γ by 0.5 and 0.5 of a step, Gaussian smearing of 0.2 eV and a dipole correction. Each gas is one molecule in a box, at the same cutoff. Structures were converged on r²SCAN+rVV10's own forces, to 0.03 eV/Å unless a doubt says otherwise, by our optimiser, in which a learned potential only chooses the next point. Each energy is then a single point with a search for lower electronic states, magnetic ones included. The values in optB88-vdW, rev-vdW-DF2 and RPBE are such single points on r²SCAN+rVV10's structures, and not those methods' own minima or saddles. RPBE has no dispersion term, so can put a state that dispersion binds, as it does a large adsorbed molecule, far too high.", "search_for_poses": "The bound state is the lowest unreacted one that the searches for reactions met, so only places near the reacting sites were tried.", "search_for_reactions": "The sorts of reaction were chosen by rule, from the molecule's groups and the face's sites. Each was searched with the potential PET-MAD (PET-MAD-S 1.6, learned from r²SCAN without spin), with D3(BJ) added, from many docked starts at a few sites of each kind, by climbing from half-made bonds and by driving them. DFT followed the likeliest paths of the likeliest sorts, going by their tops and by how firmly their products are held. A product is its own path's, and a lower one may lie at another site. A saddle has a negative curvature in DFT, and was followed down on both sides. No barrier was searched for between the gas, the bound state and a path's own start. A lower path, or another reaction altogether, may exist.", "warnings": "The optimiser's points go through the program's interface for dynamics, which can warn of a trajectory's energy whenever the search jumps to an unrelated structure. A real change of electronic state at a given structure shows against its single point, and is then listed as a doubt.", "states": "All of these are r²SCAN+rVV10's, unless a key names another method. An atom's number is its place in the cell, and a bonded neighbour is any atom within about 1.3 times the sum of the covalent radii, which at a saddle can be a mere contact. Energies count from the surface before the step, with any arriving gas far away. An imaginary wavenumber is from DFT's curvature along a direction that the optimiser's model gave, so its size is a lower limit. Where a molecule has no bound empty level, its LUMO is a state of its box. A d band's centre is taken from 10 eV below the Fermi level to 5 eV above. The dipole is the whole cell's, and is positive where its positive end is on top. Lists of vibrations hold the other atoms still, and so can give a smaller imaginary one. Positions are those of the molecule and the atoms that hold it, with the vacuum along +z."}, "known_errors": ["This method's transition states missed our check against measurements: r²SCAN+rVV10 put 18 of 19, mostly of small molecules on silicon and metals, lower against the gas than experiments do, and was off by 0.38 eV on average (76% of their mean size, or 3.7 decades in a rate at 250 °C), and rev-vdW-DF2 by 0.30 eV (59%). A second check judged r²SCAN+rVV10's mean errors by pass marks that we fixed beforehand. Its measurements are mostly of small molecules, and its desorptions mostly of weakly bound ones, near 200 K. The 55 free-energy barriers to desorption from metals were 22% off, mostly too high, which passes, but is no better than guessing one value for all (rev-vdW-DF2 was 30% off, mostly too low, and misses). Without Au and Ag r²SCAN+rVV10's error is 32%, which would miss. The 31 on bare oxides and graphite were 18% off, which passes (rev-vdW-DF2 was 29% off, and misses). The 20 prefactors of desorption were 1.5 decades off, mostly too high, which only just passes, but is no better than guessing one value for all. The 16 free-energy barriers to a first reaction on metals were 26% off, mostly too low, which misses (rev-vdW-DF2 was 26% off, mostly too low, and misses). The 14 free-energy barriers to a layer's decomposition on metals were 51% off, mostly too high, which misses, and is no better than guessing one value for all (rev-vdW-DF2 was 50% off, and misses). The worst was four times too high, in a perfect layer that left its fragments no free site, and 3 more layers gave no value. The 10 chances that a precursor reacts at a collision were 4.2 decades off, too high in 8, which misses, and is no better than guessing one value for all (rev-vdW-DF2 was 4.0 decades off, too high in 8, and misses). About half of those references are our estimates from the dose that saturates a face, whereas the calculation is for its best site. The 12 chances that H₂ or CH₄ reacts at a collision with a metal were 1.6 decades off, too high in 12, which passes (rev-vdW-DF2 was 1.0 decades off, too high in 10, and passes). The 43 full layers' densities were 27% off, which misses. On metals the outcome was right for 42 of 43 molecules that react on heating, and 18 of 27 that leave whole, which misses. Another 5 of its slowest cases hadn't ended. No rate was checked for a precursor of Mo, Ru or Hf, on a native oxide, or for any precursor on a layer.", "Outside the rates, energies are electronic ones, extrapolated to no smearing, with no zero-point, thermal or entropy terms and no spin–orbit coupling. They hold for this slab and coverage, and the slab's size wasn't varied for this case.", "The layer is one small, perfect patch, and its neighbours' rearranging adds noise to every energy. A molecule beside a gap, a step or an earlier loss may go much sooner. One that has made further bonds to the face or to its neighbours, which this layer leaves out, may go much later.", "These are calculated steps on ideal slabs, and no forecast of whether or where a film grows, even where the methods agree. A rule that we built on such steps called 22 of 50 published cases of selective deposition rightly (44%), where always saying “no selectivity” gets 25."], "binding": {"value": {"quantity": "adsorption energy, which is negative where it binds. With its sign turned it's the barrier to desorption, if none lies in the way of adsorption", "eV": {"r²SCAN+rVV10": -0.07, "optB88-vdW": -0.09, "rev-vdW-DF2": -0.06, "RPBE": 0.14}, "agreement": "The slab's 3 methods with dispersion agree on the sign, and span 0.03 eV, about a value near zero. RPBE, without dispersion, has the opposite sign to r²SCAN+rVV10."}, "held_by": "no bond or hydrogen bond, going by distances", "shortest_distances_Å": {"its H to the face's Cu": 2.95}, "states": {"the surface alone": {"bonded_neighbours_Å": {"Cu100": "9 Cu at 2.44 to 2.51", "Cu104": "O145 2.01, 9 Cu at 2.44 to 2.64"}, "bader_charges_e": {"Cu100": -0.05, "Cu104": 0.18}, "work_function_eV": 3.33, "d_band_centres_from_the_fermi_level_eV": {"Cu100": -2.68, "Cu104": -2.75}, "dipole_e_Å": 1.33}, "the free molecule": {"bonded_neighbours_Å": {"H164": "H165 0.74"}, "bader_charges_e": {"H164": 0.0}, "homo_lumo_gap_eV": {"r²SCAN+rVV10": 10.91}}, "the bound molecule": {"bonded_neighbours_Å": {"Cu100": "9 Cu at 2.45 to 2.51", "Cu104": "O145 2.02, 9 Cu at 2.44 to 2.63", "H164": "H165 0.75"}, "bader_charges_e": {"Cu100": -0.04, "Cu104": 0.18, "H164": 0.01, "sum over the atoms from the gas": -0.02}, "work_function_eV": 3.33, "dipole_e_Å": 1.33}}, "vibrations": {"method": "r²SCAN+rVV10, harmonic, with imaginary wavenumbers written as negative", "moving_atoms": "H2", "zero_point_energy_less_the_reactants_eV": 0.07, "wavenumbers_per_cm": [4306, 319, 299, 228, 208, 123]}, "positions_Å": "Cu100 -1.45 7.54 12.12; Cu104 0.69 6.34 12.20; H164 -1.00 6.93 14.97; H165 -1.01 6.91 15.72"}, "reactions": [{"sort": "the group's replacement by the co-reactant", "equation": "C₃H₇O* + H₂ → iPrOH + H*", "reacting_bonds": {"where_the_path's_search_began": "at a Cu atom bonded to nine Cu, for the first molecule that was tried", "bonds_to_form": ["H165–O156"], "bonds_to_break": ["H164–H165"], "pairs_that_the_search_drew_together": ["H164–Cu91"], "bonds_free_to_break_or_stay": ["O156–Cu92", "O156–Cu96", "O156–Cu97"]}, "outcome": "One saddle was found on the path.", "values": [{"quantity": "barrier, from the bound molecule to the highest saddle", "eV": {"r²SCAN+rVV10": 0.53, "optB88-vdW": 0.63, "rev-vdW-DF2": 0.55, "RPBE": 0.49}, "agreement": "The slab's 3 methods with dispersion span 0.10 eV, or 19% of r²SCAN+rVV10's value."}, {"quantity": "energy of the highest saddle, from the reactants apart", "eV": {"r²SCAN+rVV10": 0.46, "optB88-vdW": 0.54, "rev-vdW-DF2": 0.48, "RPBE": 0.63}, "agreement": "The slab's 3 methods with dispersion agree on the sign, and span 0.08 eV, or 17% of r²SCAN+rVV10's value. RPBE, without dispersion, has the same sign as r²SCAN+rVV10."}, {"quantity": "reaction energy with all the products on the surface, from the reactants apart", "eV": {"r²SCAN+rVV10": -0.32, "optB88-vdW": -0.23, "rev-vdW-DF2": -0.3, "RPBE": -0.41}, "agreement": "The slab's 3 methods with dispersion agree on the sign, and span 0.09 eV, or 28% of r²SCAN+rVV10's value. RPBE, without dispersion, has the same sign as r²SCAN+rVV10."}, {"quantity": "reaction energy with the by-product in the gas, from the reactants apart", "eV": {"r²SCAN+rVV10": 0.31, "optB88-vdW": 0.39, "rev-vdW-DF2": 0.18, "RPBE": -0.83}, "agreement": "The slab's 3 methods with dispersion agree on the sign, and span 0.21 eV, or 68% of r²SCAN+rVV10's value. RPBE, without dispersion, has the opposite sign to r²SCAN+rVV10."}, {"quantity": "desorption energy of the by-product, which includes the surface's relaxation afterwards, with no barrier searched for", "eV": {"r²SCAN+rVV10": 0.63, "optB88-vdW": 0.62, "rev-vdW-DF2": 0.47, "RPBE": -0.41}, "agreement": "The slab's 3 methods with dispersion agree on the sign, and span 0.16 eV, or 25% of r²SCAN+rVV10's value. RPBE, without dispersion, has the opposite sign to r²SCAN+rVV10."}], "states": [{"state": "the path's start", "is": "a minimum", "energy_eV": 0.18, "lengths_Å": {"H165–O156": 2.92, "H164–H165": 0.79, "H164–Cu91": 1.85, "O156–Cu92": 2.03, "O156–Cu96": 2.01, "O156–Cu97": 2.03}, "other_bonds_since_the_reactants": "Cu91–H165 formed"}, {"state": "the saddle", "is": "a saddle", "energy_eV": 0.46, "lengths_Å": {"H165–O156": 1.33, "H164–H165": 0.95, "H164–Cu91": 1.67, "O156–Cu92": 2.09, "O156–Cu96": 2.07, "O156–Cu97": 2.89}, "angles_deg": {"H164–H165–O156": 169, "Cu92–O156–H165": 96, "Cu96–O156–H165": 97, "Cu97–O156–H165": 147}, "imaginary_wavenumber_per_cm": 849, "bonded_neighbours_Å": {"Cu91": "H164 1.67, 9 Cu at 2.43 to 2.64", "Cu92": "O156 2.09, 9 Cu at 2.46 to 2.61", "Cu96": "O156 2.07, 9 Cu at 2.46 to 2.64", "Cu97": "9 Cu at 2.42 to 2.53", "O156": "C154 1.44, Cu96 2.07, Cu92 2.09", "H164": "H165 0.95, Cu91 1.67", "H165": "H164 0.95"}, "bader_charges_e": {"Cu91": 0.1, "Cu92": 0.16, "Cu96": 0.16, "Cu97": -0.01, "O156": -1.12, "H164": -0.31, "H165": 0.35}, "work_function_eV": 3.34, "dipole_e_Å": 1.32}, {"state": "the path's end", "is": "a minimum", "energy_eV": -0.32, "lengths_Å": {"H165–O156": 0.97, "H164–H165": 2.47, "H164–Cu91": 1.72, "O156–Cu92": 3.29, "O156–Cu96": 2.19, "O156–Cu97": 3.4}, "bonded_neighbours_Å": {"Cu91": "H164 1.72, 9 Cu at 2.45 to 2.55", "Cu92": "9 Cu at 2.46 to 2.52", "Cu96": "O156 2.19, 9 Cu at 2.47 to 2.57", "Cu97": "9 Cu at 2.44 to 2.51", "O156": "H165 0.97, C154 1.45, Cu96 2.19", "H164": "Cu91 1.72, Cu95 1.73, Cu90 1.75", "H165": "O156 0.97"}, "bader_charges_e": {"Cu91": 0.07, "Cu92": -0.02, "Cu96": 0.15, "Cu97": -0.04, "O156": -1.14, "H164": -0.32, "H165": 0.57}, "work_function_eV": 3.2, "dipole_e_Å": 1.44, "other_bonds_since_the_reactants": "Cu90–H164 and Cu95–H164 formed"}, {"state": "the surface after the step", "is": "a minimum", "lengths_Å": {"H164–Cu91": 1.7}, "bonded_neighbours_Å": {"Cu91": "H164 1.70, 9 Cu at 2.46 to 2.56", "Cu92": "9 Cu at 2.46 to 2.52", "Cu96": "9 Cu at 2.45 to 2.52", "Cu97": "9 Cu at 2.45 to 2.51", "H164": "Cu91 1.70, Cu95 1.72, Cu90 1.74"}, "bader_charges_e": {"Cu91": 0.07, "Cu92": -0.04, "Cu96": -0.03, "Cu97": -0.04, "H164": -0.3}, "work_function_eV": 3.55, "dipole_e_Å": 1.16, "other_bonds_since_the_reactants": "Cu90–H164 and Cu95–H164 formed"}, {"state": "the leaving gas", "is": "a molecule of C₃H₈O", "lengths_Å": {"H165–O156": 0.96}, "bonded_neighbours_Å": {"O156": "H165 0.96, C154 1.43", "H165": "O156 0.96"}, "bader_charges_e": {"O156": -1.11, "H165": 0.55}, "homo_lumo_gap_eV": {"r²SCAN+rVV10": 6.31}}], "vibrations_at_its_top": {"method": "r²SCAN+rVV10, harmonic, with imaginary wavenumbers written as negative", "moving_atoms": "C3H9O", "zero_point_energy_less_the_reactants_eV": 0.07, "wavenumbers_per_cm": [3092, 3086, 3079, 3074, 3004, 2998, 2917, 1788, 1508, 1490, 1476, 1469, 1465, 1392, 1376, 1348, 1338, 1182, 1150, 1117, 1045, 960, 936, 922, 911, 822, 519, 462, 388, 298, 286, 250, 204, 163, 143, 93, 59, 40, -856]}, "positions_Å": {"the saddle": "Cu91 2.82 0.00 12.17; Cu92 5.10 1.26 12.21; Cu96 5.11 -1.30 12.19; Cu97 7.28 -0.03 12.08; C153 5.58 -1.39 15.75; C154 5.79 -0.07 15.03; C155 5.42 1.14 15.87; O156 4.99 -0.05 13.83; H157 6.20 -1.45 16.64; H158 4.53 -1.50 16.05; H159 5.84 -2.22 15.09; H160 6.84 0.00 14.71; H161 5.56 2.06 15.29; H162 4.37 1.08 16.18; H163 6.04 1.19 16.77; H164 2.72 -0.02 13.84; H165 3.67 -0.03 13.94", "the surface after the step": "Cu90 0.81 -1.25 12.24; Cu91 2.94 0.00 12.18; Cu92 5.08 1.23 12.13; Cu95 2.95 -2.48 12.14; Cu96 5.11 -1.26 12.13; Cu97 7.23 -0.03 12.13; H164 2.30 -1.25 13.15"}}], "rates": {"about": "Rates are by transition-state theory, from each named method's energies on r²SCAN+rVV10's structures, with a value for each temperature. The spread is the range of the methods' logarithms. rev-vdW-DF2 and optB88-vdW are close kin, so their agreement shows little. Gases are ideal, with their translation, rigid rotation, symmetry number and spin. Calculated vibrations are r²SCAN+rVV10's harmonic ones, of the whole molecule and of the surface's light atoms that it engages. A small imaginary one counts as real, and any under 50 cm⁻¹ is raised to that. Every site is taken to cover 0.2 nm², to match the calculated one, to ignore its neighbours and to trap each molecule that strikes it while it's empty. Desorption follows from that by detailed balance. “At once” marks a constant over kT/h, about 10¹³ s⁻¹, where this theory fails and no spread is given. A reaction's rate is how fast an unreacted site is converted for good, if that were its only reaction. A layer's group that leaves as a molecule counts as lost only once it's in the gas. The rate includes the wait for a molecule, so it can't exceed the collisions, and methods that all reach that limit may still differ on the barrier. Tunnelling, other conformers and a weakly bound molecule's free gliding are left out, so the spread isn't the whole error. These are single steps on an ideal face, and not rates of growth.", "celsius": [150, 250, 350, 450], "gas_pressure_Pa": 10, "log10_collisions_with_a_site_per_second": [5.3, 5.2, 5.2, 5.1], "the_whole_molecule": {"vibrations": "calculated", "entropy_of_adsorption_J_per_mol_K_at_250_C_and_1_bar": -84, "desorption": {"log10_rate_constant_per_second": {"r²SCAN+rVV10": ["at once", "at once", "at once", "at once"], "rev-vdW-DF2": ["at once", "at once", "at once", "at once"], "optB88-vdW": ["at once", "at once", "at once", "at once"]}}, "log10_share_of_sites_taken_if_it_did_not_react": {"r²SCAN+rVV10": [-8.3, -8.4, -8.3, -8.3], "rev-vdW-DF2": [-8.5, -8.5, -8.5, -8.4], "optB88-vdW": [-8.1, -8.2, -8.2, -8.2], "spread": [0.4, 0.3, 0.3, 0.2]}}, "reactions": [{"equation": "C₃H₇O* + H₂ → iPrOH + H*", "vibrations": "calculated", "over_its_transition_state_from_the_bound_molecule": {"log10_prefactor_per_second_at_250_C": 11.1, "arrhenius_activation_energy_eV_at_250_C": {"r²SCAN+rVV10": 0.48, "rev-vdW-DF2": 0.49, "optB88-vdW": 0.57}, "log10_rate_constant_per_second": {"r²SCAN+rVV10": [5.5, 6.5, 7.3, 7.8], "rev-vdW-DF2": [5.3, 6.4, 7.2, 7.7], "optB88-vdW": [4.3, 5.6, 6.5, 7.1], "spread": [1.2, 0.9, 0.8, 0.7]}}, "log10_reverse_rate_constant_per_second": {"r²SCAN+rVV10": [4.3, 5.8, 6.9, 7.6], "rev-vdW-DF2": [4.4, 5.9, 6.9, 7.6], "optB88-vdW": [4.5, 6.0, 7.0, 7.7], "spread": [0.2, 0.2, 0.1, 0.1]}, "desorption_of_its_by_product": {"log10_prefactor_per_second_at_250_C": 16.1, "arrhenius_activation_energy_eV_at_250_C": {"r²SCAN+rVV10": 0.54, "rev-vdW-DF2": 0.38, "optB88-vdW": 0.53}, "log10_rate_constant_per_second": {"r²SCAN+rVV10": [9.6, 10.9, 11.7, 12.3], "rev-vdW-DF2": [11.5, 12.4, 13.0, "at once"], "optB88-vdW": [9.8, 11.0, 11.8, 12.4], "spread": [1.9, 1.5, 1.3, null]}}, "log10_chance_that_a_colliding_molecule_reacts_before_it_leaves": {"r²SCAN+rVV10": [-8.1, -7.0, -6.2, -5.7], "rev-vdW-DF2": [-8.4, -7.2, -6.4, -5.8], "optB88-vdW": [-9.0, -7.7, -6.9, -6.2], "spread": [0.9, 0.7, 0.7, 0.5]}, "log10_rate_per_site_per_second": {"r²SCAN+rVV10": [-2.9, -1.8, -1.1, -0.5], "rev-vdW-DF2": [-3.2, -2.0, -1.3, -0.7], "optB88-vdW": [-3.8, -2.5, -1.7, -1.1], "spread": [0.9, 0.7, 0.6, 0.6]}}]}, "run_times": ["r²SCAN+rVV10 relaxation, with the learned potential PET-MAD choosing the steps, 6 runs (153 to 165 atoms): 295 to 1,111 s each on 16 vCPUs (AMD EPYC, Intel Xeon).", "r²SCAN+rVV10 single point, with a search for lower electronic states, 9 runs (153 to 165 atoms): 1,098 to 4,658 s each on 16 vCPUs (AMD EPYC, Intel Xeon).", "r²SCAN+rVV10 relaxation of a molecule in the DFT code, with the learned potential PET-MAD choosing the steps, 2 runs (2 to 12 atoms): 13 to 59 s each on 8 vCPUs (AMD EPYC, Intel Xeon).", "r²SCAN+rVV10 single point of a molecule in the DFT code, with a search for lower electronic states, 2 runs (2 to 12 atoms): 18 to 61 s each on 8 vCPUs (AMD EPYC, Intel Xeon).", "search for the step's paths with the learned potential PET-MAD and D3(BJ) (165 atoms): 3,250 s on 32 vCPUs (AMD EPYC).", "r²SCAN+rVV10 search for saddles and their ends in the DFT code, with the learned potential PET-MAD choosing the steps (165 atoms): 10,137 s on 16 vCPUs (Intel Xeon).", "anneals by molecular dynamics, and relaxations with a learned potential, and not DFT (153 atoms): 56 s on one shared H100.", "rev-vdW-DF2 single point of a molecule in the DFT code, with a search for lower electronic states, 2 runs (2 to 12 atoms): 10 to 54 s each on 8 vCPUs (AMD EPYC, Intel Xeon).", "optB88-vdW single point of a molecule in the DFT code, with a search for lower electronic states, 2 runs (2 to 12 atoms): 10 to 61 s each on 8 vCPUs (AMD EPYC, Intel Xeon).", "RPBE single point of a molecule in the DFT code, with a search for lower electronic states, 2 runs (2 to 12 atoms): 6 to 25 s each on 8 vCPUs (AMD EPYC, Intel Xeon).", "rev-vdW-DF2 single point, with a search for lower electronic states (163 atoms): 1,105 s on 16 vCPUs (Intel Xeon).", "optB88-vdW single point, with a search for lower electronic states (163 atoms): 518 s on 16 vCPUs (AMD EPYC).", "RPBE single point, with a search for lower electronic states (163 atoms): 668 s on 16 vCPUs (AMD EPYC).", "rev-vdW-DF2 single points on 4 structures in the DFT code, with a search for lower electronic states (165 atoms): 2,519 s on 16 vCPUs (Intel Xeon).", "optB88-vdW single points on 4 structures in the DFT code, with a search for lower electronic states (165 atoms): 4,429 s on 16 vCPUs (Intel Xeon).", "RPBE single points on 4 structures in the DFT code, with a search for lower electronic states (165 atoms): 2,388 s on 16 vCPUs (Intel Xeon).", "r²SCAN+rVV10 force constants by finite differences in the DFT code, 5 runs (153 to 165 atoms): 296 to 10,849 s each on 16 vCPUs (AMD EPYC, Intel Xeon).", "r²SCAN+rVV10 force constants by finite differences in the DFT code, 2 runs (2 to 12 atoms): 25 to 671 s each on 8 vCPUs (AMD EPYC, Intel Xeon)."]}